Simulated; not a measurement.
{"formula": "Ru3IrO8", "space_group": "Immm", "property": "dilute substitutional solute", "of": {"solute": "Cr"}, "method": {"name": "r²SCAN supercell, relaxed in a fixed cell and corrected for its strain", "program": "dft", "known_error": "In pure non-magnetic metals, plain r²SCAN missed 22 measured heats of solution by 0.13 eV on average and up to 0.5, 32 changes of volume by 0.6 Å³ and up to 3.8, with transition metals' the worst, and 18 bindings with a vacancy by 0.07 eV and up to 0.2, and all three heats at saturation were 0.3 to 0.7 eV too high; no compound was checked; no magnet was checked in this functional."}, "notes": ["Those differ slightly, which adds to the error of any difference between the runs, and can by itself fail a check.", "No site between the atoms was calculated. Each relaxation kept its starting symmetry, so a lower form with less would have been missed. Zero-point motion and the entropy of vibrations are left out.", "An element's sites are numbered in the order in which the structure lists them.", "The values leave out spin–orbit coupling.", "The remaining notes are on the crystal's structure and ground state.", "Without a U, r²SCAN can turn an insulating oxide or halide with moments into a metal.", "The magnetic orders were compared without spin–orbit coupling, which is strong on Ru, and can change which is lowest.", "r²SCAN can give a metal moments that are too large, or that the real one lacks, and can choose the wrong order."], "values": {"replaces": "Ru", "site": ["Ru", "4f", 0.2507, 0.5, 0], "heat_of_solution_from_its_element_eV": -4.31, "chemical_potential_of_the_replaced_atom_for_that_heat_from_its_element_eV": -1.38, "heat_of_solution_at_saturation_eV": 0.12, "change_of_volume_Å3_per_solute_atom": -2.3, "solute_moment_μB": 2.1}, "structure": {"cell": {"a": 6.259, "b": 6.347, "c": 6.341}, "sites": [["Ru", "2a", 0, 0, 0], ["Ru", "4f", 0.2507, 0.5, 0], ["Ir", "2b", 0, 0.5, 0.5], ["O", "4i", 0, 0, 0.3058], ["O", "4j", 0.5, 0, 0.3061], ["O", "8n", 0.2496, 0.1941, 0]], "relaxed_in": "r²SCAN", "starting_structure": "an ordered model of a disordered alloy, made by putting other elements into a structure from the Materials Project or the Crystallography Open Database and relaxing it with the learned potential PET-OMat"}, "ground_state": {"method": "r²SCAN", "program": "dft", "energy_above_hull_meV_per_atom": 0, "magnetic_order": "ferrimagnetic"}, "notes_on_the_results": {"notes": ["One atom of Cr took the place of one of Ru or Ir or O in a ferrimagnetic supercell of 96 atoms that repeats every 10.9 Å, and the atoms were relaxed in the fixed cell. Each of six unlike sites was calculated.", "Its heat of solution on Ru2 is −4.31 eV, counted from antiferromagnetic bcc Cr (space group Im-3m), so dissolving it gives off heat. That is for the growth of the host that favours the solute most, with a chemical potential, counted from the element at 0 K, of −1.38 eV for Ru, in equilibrium with O₂ gas at 1000 K and 1 bar and solid Ru₂IrO₆ from our own calculations. It would be −4.27 eV on Ir, −4.22 eV on Ru1, 4.64 eV on O3, 5.19 eV on O2 and 5.52 eV on O1, in the growth that favours each. So those differences aren't site preferences. In a growth in which the host is poorest in Ru, the Cr prefers the site of Ru2 to that of Ir by 0.05 eV. In a growth in which the host is poorest in Ir, the Cr prefers the site of Ru2 to that of Ir by 0.05 eV. In a growth in which the host is poorest in O, the Cr prefers the site of Ru2 to that of Ir by 0.05 eV. At saturation the heat on Ru2 is 0.12 eV, with chemical potentials, counted from the elements at 0 K, of −4.44 eV for Cr and −1.38 eV for Ru, in equilibrium with O₂ gas at 1000 K and 1 bar, solid Ru₂IrO₆ from our own calculations and solid Cr₂O₃ from the Materials Project. That heat depends on how stable solid Ru₂IrO₆ really is, for which only a predicted structure was used. The higher that is, the less dissolves. r²SCAN puts the magnetic metal Cr too low in energy beside many of its compounds, so a heat that is counted from it may be some tenths of an eV too high, above all where the solute loses its moment.", "Relaxing moves the nearest atoms: 6 O by 0.02 Å inwards on average. By the cell's stress and the host's bulk modulus, each atom of Cr would shrink the crystal by 2.3 Å³, or 22% of a mean atom's volume. The Cr has a moment of 2.12 μB, along the host's. It changes the crystal's net moment by +1.36 μB."]}, "run_times": {"this_property": ["Choice of a supercell: 4 s on 16 vCPUs (AMD EPYC).", "r²SCAN single point (12 atoms, 1,536 k-points, spin-polarised): 89 s on 4 vCPUs (Intel Xeon 6975P-C).", "r²SCAN single point, 15 runs (spin-polarised): from 26 s (12 atoms, 1,536 k-points) to 6.2 min (96 atoms, 192 k-points) on 16 vCPUs (AMD EPYC), summing to 39 min.", "r²SCAN single point, 4 runs (96 atoms, 192 k-points, spin-polarised): 7.2 to 11 min each on 32 vCPUs (AMD EPYC), summing to 32 min.", "r²SCAN relaxation in a fixed cell, 12 runs (96 atoms, 3×3×3 k-mesh, spin-polarised): from 1.9 min (5 steps) to 13 min (14 steps) on 16 vCPUs (AMD EPYC), summing to 54 min.", "r²SCAN single point, with its SCF unconverged (96 atoms, 3×3×3 k-mesh, spin-polarised): 30 min on 16 vCPUs (AMD EPYC).", "r²SCAN single point (96 atoms, 3×3×3 k-mesh, spin-polarised): 30 min on 32 vCPUs (Intel Xeon).", "Together these used 66 vCPU-hours.", "Its runs, timed or not, include those on the perfect crystal, but not any shared ones behind its elements' energies and its competing phases."]}}